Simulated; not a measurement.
{"formula": "BiCdS2Br", "space_group": "C2/m", "property": "quasiparticle band gap", "method": {"name": "G₀W₀ from r²SCAN, without phonons or spin–orbit coupling, but for the values that name the coupling", "program": "dft", "known_error": "In our tests on nine simple compounds of Tl, Pb or Bi, G₀W₀ from r²SCAN was 0.3 eV too wide on average with spin–orbit coupling."}, "notes": ["For the gap with spin–orbit coupling, each band edge is moved as the coupling moves it in r²SCAN.", "The DFT code gives the quasiparticle levels, and our own scripts extrapolate them in plane waves and k-points and interpolate them onto a denser mesh of k-points.", "Coordinates of k are in the reciprocal axes of the conventional cell."], "values": {"band_gap_eV": 2.72, "gap_type": "direct", "valence_top_at": "zone-boundary point k = (1, 0, 0)", "conduction_bottom_at": "zone-boundary point k = (1, 0, 0)", "least_direct_gap_eV": 2.72, "numerical_error_eV": 0.06, "quasiparticle_weight_at_valence_top": 0.76, "quasiparticle_weight_at_conduction_bottom": 0.8, "gap_between_the_same_states_in_r²SCAN_eV": 2.15, "gap_between_the_same_states_with_bare_exchange_eV": 8.1, "band_gap_with_spin_orbit_eV": 2.3, "least_direct_gap_with_spin_orbit_eV": 2.3}, "structure": {"cell": {"a": 13.073, "b": 4.03, "c": 9.656, "beta": 91.58}, "sites": [["Bi", "4i", 0.283, 0, 0.1941], ["Cd", "2a", 0, 0, 0], ["Cd", "2c", 0, 0, 0.5], ["S", "4i", 0.0812, 0, 0.7564], ["S", "4i", 0.3563, 0, 0.9464], ["Br", "4i", 0.3625, 0, 0.57]], "relaxed_in": "r²SCAN", "starting_structure": "a measured one from the Crystallography Open Database"}, "ground_state": {"method": "r²SCAN", "program": "dft", "energy_above_hull_meV_per_atom": 0, "band_gap_eV": 2.15, "band_gap_with_spin_orbit_eV": 1.72, "magnetic_order": "none"}, "notes_on_the_results": {"notes": ["On 24 k-points, with the screening and the empty bands cut off at 100 eV, G₀W₀'s gap is an unconverged 2.62 eV. Extrapolating the mesh, from 12 and 24 points, changes that by 0.00 eV. Extrapolating the basis, by runs with harder PAW files and cutoffs of up to 260 eV on a coarser mesh, and by a remainder that is fitted to higher cutoffs in small cells, changes it by +0.11 eV. The numerical error is about ±0.06 eV, mostly from the basis."]}, "run_times": {"this_property": ["G₀W₀@r²SCAN quasiparticle energies with their ground state, 4 runs (10 atoms): from 16 s (4 k-points, 631 bands, 100 eV screening cutoff) to 75 s (4 k-points, 1,296 bands, 165 eV screening cutoff) on 4 vCPUs (Intel Xeon), summing to 2.8 min.", "G₀W₀@r²SCAN quasiparticle energies with their ground state, 2 runs (10 atoms): 27 s (24 k-points, 631 bands, 100 eV screening cutoff) and 98 s (4 k-points, 2,492 bands, 260 eV screening cutoff) on 16 vCPUs (Intel Xeon).", "r²SCAN single point with band energies, 2 runs (10 atoms, 40 k-points): 9 s (bands at 6 k-points) and 9 s (bands at 1 k-point) on 4 vCPUs (Intel Xeon).", "r²SCAN+SOC single point with band energies (10 atoms, 40 k-points, with a search for the band edges over many further k-points): 9 s on 16 vCPUs (AMD EPYC).", "Together these used 48 vCPU-minutes."]}}